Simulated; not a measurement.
{"step": "Sc(C2H5)Cl2* + H* → ScCl2* + C2H6*", "face": "Al₃Sc(111)", "about": "Part of a network of reactions for the thermal atomic layer deposition of Al3Sc on itself. The slab was cut from the crystal at rev-vdW-DF2's lattice (a = 4.094 Å), and is 7.3 Å thick, with its lowest 50% of atoms held and Al and Sc outermost. In rev-vdW-DF2 it had the lowest surface energy of 9 endings of 5 low-index faces that aren't polar, each in its smallest cell, at chemical potentials midway between those of the film's equilibria with its two neighbouring solids. In rev-vdW-DF2's tests of this slab with Cl, CO and an adatom, a finer k-mesh than the energies' moved an energy of adsorption by up to 0.03 eV (2.3%), a wider cell (where the site was the same) by 0.04 eV (2.8%), and more held layers by 0.11 eV (7.6%), where the percentages are of those energies' mean size.", "method": "Plane-wave PAW DFT in our DFT code. rev-vdW-DF2 made the structures and vibrations, from starts that learned potentials proposed, and r²SCAN+rVV10, optB88-vdW and RPBE are single points on those structures. optB88-vdW is close kin to rev-vdW-DF2, so their agreement shows little, and RPBE has no dispersion, so it binds large fragments too weakly. A star marks what is adsorbed. Each fragment is alone in its cell on a clean face, where a film that grows is crowded and rough. Energies are electronic, with no zero-point energy unless they say so. The slab is Al48Sc16, with its lowest 32 atoms held, in a cell of 1.16 nm² by 25 Å, with a dipole correction. Its k-mesh is 2×2 shifted for structures and 3×3 shifted for energies, which are extrapolated from a Gaussian smearing of 0.2 eV. Each energy had a search for lower electronic states. rev-vdW-DF2's also tested for a magnet, and the other methods have spin only where it found one. Wavenumbers are with the slab held still, so by the reduced mass the stretch of a bond to one of its atoms is too low, by up to about half where that atom is much the lighter. Reactants and products are each at their lowest found, and apart, from runs that aren't among those timed here. Atoms count as bonded within 1.22 times the sum of their covalent radii plus 0.1 Å, and hollows of different stacking aren't told apart.", "search": "The learned potential PET-MAD began 18 scans and 40 guesses with the bonds half made, and refined the lowest, which it also tried at 24 other places. Another learned potential climbed from 32 copies of the lowest tops. DFT tried 4 of the lowest paths, and a lower one may exist. Moves between sites and conformers are taken to be faster than the step. One calculator jumped between all these structures, which is the likely cause of any warning on its trajectory's energy.", "known_errors": ["Against 15 barriers of small molecules on Ru, Rh, Ir and NiAl, derived from measurements (three are those of functionals that match molecular beams, one of them RPBE), the mean absolute error was 0.41 eV (46% of the mean size) in rev-vdW-DF2, 0.50 (55%) in r²SCAN+rVV10, 0.35 (39%) in optB88-vdW and 0.16 (18%) in RPBE. On average rev-vdW-DF2 put the 7 from the gas 0.56 eV (77%) too low, the 5 splittings on the surface 0.29 eV (31%) too low and the 3 recombinations 0.28 eV (22%) too high. In rev-vdW-DF2, 29 differences between them of over 0.2 eV (0.87 on average) were 58% off, and 86% had the right sign. So rev-vdW-DF2 missed our pass mark (0.2 eV and 25%, with differences under 50% off and 85% right in sign). RPBE met it. Trends between faces are barely tested. No measured case had a halogen, a precursor or a large ligand, or was on Mo or a silicide.", "In all 26 whole reactions that were checked against tabulated enthalpies (of metal halides, carbonyls and RuO₄), all four methods put the way from the gaseous precursor to the film too far uphill, by a mean 1.6 to 1.9 eV a molecule (47% to 57% of the mean size). Their spread doesn't show this error, and how it's shared among the steps is unknown.", "A random 162 steps were searched again on PET-MAD alone, about three times as hard and from another seed. In rev-vdW-DF2 its top was over 0.1 eV lower (about 14% of a typical barrier) in 24, and that much higher in 11. Only 10 of the lower ones were converged saddles that lead to the products, and those were at most 0.5 eV lower.", "As a test of the program alone, VASP made r²SCAN+rVV10 single points on the same structures for 1099 steps of smaller fragments without spin. Its barriers differed from our DFT code's by a mean 0.004 eV (0.6% of their mean size), and by at most 0.03."], "outcome": "The top is a saddle that was converged on DFT's forces, with a negative curvature along its mode. DFT relaxations from its two sides gave the structures before and after it. Those could stop at 0.05 eV/Å, so either may be a shelf and no true minimum.", "top_above_the_reactants_eV": {"r²SCAN+rVV10": 1.45, "optB88-vdW": 1.34, "RPBE": 1.18}, "reaction_energy_eV": {"rev-vdW-DF2": -0.03, "r²SCAN+rVV10": 0.02, "optB88-vdW": 0.01, "RPBE": -0.37, "range": "0.39 eV, 363% of their mean size (0.05 eV without RPBE)", "signs": "too near zero to tell"}, "rates": {"about": "By transition-state theory, at kT/h over the highest in free energy of the top and the two sides, with no tunnelling, diffusion or count of equivalent paths. Where two fragments meet, a constant is per site, and is to be multiplied by both coverages. The adsorbate's atoms vibrate harmonically on a rigid slab, with imaginary modes and those under 50 cm⁻¹ raised to that, which understates the entropy of what is loosely bound.", "°C": [200, 300, 400], "forward": {"rev-vdW-DF2_zero_point_change_to_the_top_eV": -0.06, "rev-vdW-DF2_prefactor_over_the_top_at_300_°C_per_s": "3.4e+13", "log10_rate_constant_per_s": {"rev-vdW-DF2": [0.2, 2.6, 4.3], "r²SCAN+rVV10": [-1.4, 3.2], "optB88-vdW": [-0.2, 2.2, 4.0], "RPBE": [1.5, 3.7, 5.2], "range_without_RPBE": [1.6, 1.1]}}, "backward": {"rev-vdW-DF2_zero_point_change_to_the_top_eV": -0.22, "rev-vdW-DF2_prefactor_over_the_top_at_300_°C_per_s": "1.5e+12", "log10_rate_constant_per_s": {"rev-vdW-DF2": [0.4, 2.5, 4.0], "r²SCAN+rVV10": [-0.8, 1.6, 3.2], "optB88-vdW": [0.3, 2.4, 4.0], "RPBE": [-2.0, 0.5, 2.3], "range": [2.4, 2.0, 1.7], "range_without_RPBE": [1.2, 0.9, 0.8]}}}, "in_rev-vdW-DF2": {"apart": {"Sc(C2H5)Cl2*": "Sc to 3 Al and 1 Sc; C to 1 Sc; H to 1 Sc; Cl to 1 Sc (×2)", "H*": "H to 2 Al and 1 Sc", "ScCl2*": "Sc to 3 Al and 2 Sc; Cl to 1 Sc (×2)", "C2H6*": "no bond to the slab"}, "along_the_path": {"before": {"eV_against_the_top_on_the_structures_mesh": -0.99, "parting_Sc1–C2_Å": 2.23, "forming_C2–H11_Å": 3.77, "bonded": "Sc to 3 Al and 1 Sc; C to 1 Sc (×2); Cl to 1 Sc (×2); H to 2 Al and 1 Sc"}, "top": {"eV_against_the_top_on_the_structures_mesh": 0.0, "parting_Sc1–C2_Å": 3.78, "forming_C2–H11_Å": 1.78, "bonded": "Sc to 3 Al and 2 Sc; C to 1 Sc; Cl to 1 Sc (×2); H to 1 Al and 1 Sc"}, "after": {"eV_against_the_top_on_the_structures_mesh": -1.32, "parting_Sc1–C2_Å": 3.99, "forming_C2–H11_Å": 1.11, "bonded": "Sc to 3 Al and 2 Sc; Cl to 1 Sc (×2)"}}, "at_the_top": {"bonds_to_the_slab_Å": {"Sc1–Al(s)": [2.73, 2.9, 2.9], "Sc1–Sc(s)": [3.65, 3.67], "C2–Sc(s)": [2.38], "Cl9–Sc(s)": [2.67], "Cl10–Sc(s)": [2.65], "H11–Al(s)": [1.86], "H11–Sc(s)": [1.94]}, "own_bonds_Å": {"C2–C5": 1.52, "Sc1–Cl9": 2.44, "Sc1–Cl10": 2.45}, "bader_charge_e": -0.96, "bader_charges_e": {"Sc1": 1.45, "C2": -0.29, "C5": 0.03, "Cl9": -0.74, "Cl10": -0.74}, "work_function_eV": {"clean": 4.43, "with_it": 4.3}, "d_band_centre_of_the_bonded_atoms_when_clean_eV": 1.95, "largest_move_of_a_slab_atom_Å": 0.32, "wavenumbers_cm-1": "730i 42 57 60 71 80 103 122 138 142 151 209 236 264 282 309 558 588 818 861 991 1054 1175 1327 1344 1357 1427 1437 2660 2909 2960 2972 2990", "structure_Å": "Sc1 0.00 0.00 2.02; C2 3.12 2.09 2.42; H3 2.54 1.14 2.25; H4 2.42 2.87 2.76; C5 4.28 1.87 3.37; H6 3.96 1.58 4.38; H7 4.96 1.08 3.00; H8 4.88 2.79 3.47; Cl9 0.17 -2.35 2.65; Cl10 -1.94 1.36 2.65; H11 4.03 3.11 1.27; Sc(s) -2.56 1.77 0.11; Sc(s) 0.25 -3.12 0.10; Al(s) 0.28 1.84 -0.21; Al(s) 1.75 -0.67 -0.20; Al(s) -1.24 -0.71 -0.31; Sc(s) 3.17 1.86 0.06; Al(s) 4.63 4.35 0.03"}}, "run_times": ["a search for a fragment's poses with the learned potential PET-MAD (74 atoms): 720 s on 16 vCPUs (Intel Xeon).", "a search for a step's saddles with the learned potential PET-MAD (75 atoms): 1,570 s on 16 vCPUs (AMD EPYC).", "rev-vdW-DF2 search for a saddle and its ends in our DFT code, with the learned potential PET-MAD choosing the steps, 2 runs (75 atoms): 760 to 1,203 s each on 16 vCPUs (AMD EPYC, Intel Xeon).", "rev-vdW-DF2 relaxation of a slab in our DFT code (64 atoms): 17 s on 16 vCPUs (AMD EPYC).", "rev-vdW-DF2 single point on a slab in our DFT code, with a search for lower electronic states, 3 runs (64 to 75 atoms): 14 to 520 s each on 16 vCPUs (AMD EPYC, Intel Xeon).", "r²SCAN+rVV10 single point on a slab in our DFT code, with a search for lower electronic states, 2 runs (64 to 75 atoms): 59 to 129 s each on 16 vCPUs (AMD EPYC, Intel Xeon).", "optB88-vdW single point on a slab in our DFT code, with a search for lower electronic states, 2 runs (64 to 75 atoms): 23 to 43 s each on 16 vCPUs (AMD EPYC).", "RPBE single point on a slab in our DFT code, with a search for lower electronic states, 2 runs (64 to 75 atoms): 12 to 34 s each on 16 vCPUs (AMD EPYC).", "searches for saddles and their ends with a learned potential, and not DFT (75 atoms): 10 s on one shared H100.", "rev-vdW-DF2 force constants of an adsorbate by finite differences in our DFT code, 2 runs (75 atoms): 540 to 986 s each on 16 vCPUs (Intel Xeon)."]}